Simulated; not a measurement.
{"formula": "TiSe2", "space_group": "P-3m1", "property": "phonon spectrum", "method": {"name": "harmonic phonons by finite displacements in r²SCAN+rVV10", "program": "Our DFT code for the forces and phonopy 4.13 for the interpolation, with our own scripts for the force constants and sums", "known_error": "In our tests of r²SCAN, 11 of 136 crystals with a measured structure had an imaginary mode, and in 7 crystals whose lowest mode was at 20i to 73i cm⁻¹, VASP's lay within 9 cm⁻¹ of it."}, "notes": ["The force constants are from frozen waves at 4 distinct wavevectors, on a superlattice that is at least 7 Å across.", "The electrons are smeared by 0.15 eV, which weakens any anomaly that comes from the Fermi surface.", "The zone's boundary is listed only where a wave doubles the cell.", "In a metal an imaginary mode can depend on the functional: in our test on a compound without moments, one of about 70i cm⁻¹ in r²SCAN was a real 75 in PBEsol.", "The k-points can move a metal's low modes far: in our tests a denser mesh raised one by half in one metal, and made a large imaginary one real in another.", "The dispersion's lines are in the reciprocal axes of the conventional cell, and run from Γ up to the wave that doubles the primitive cell. A point with * is interpolated, which is least sure for the lowest branches, and can make a real mode imaginary. On a superlattice under 10 Å across, a low mode with * can be off by half or more, as one was in our test of HfVGe.", "A negative frequency is an imaginary one."], "caution": "Some of these results are doubtful; see the notes after them.", "values": {"has_imaginary_modes": true, "most_imaginary_frequency_cm-1": -46, "most_imaginary_at": "L", "highest_frequency_cm-1": 320, "optical_frequencies_at_gamma_cm-1": [138, 138, 144, 144, 203, 303], "frequencies_at_zone_boundary_cm-1": {"L": [-46, 94, 116, 143, 147, 169, 196, 200, 308], "M": [-41, 100, 120, 144, 144, 170, 197, 198, 315], "A": [29, 29, 51, 141, 141, 142, 142, 196, 320]}, "dispersion_cm-1": {"(ζ, 0, 0)": {"ζ = 0": [0, 0, 0, 138, 138, 144, 144, 203, 303], "ζ = 1/8*": [36, 51, 77, 128, 142, 149, 154, 210, 292], "ζ = 1/4*": [68, 81, 107, 134, 137, 161, 166, 233, 274], "ζ = 3/8*": [36, 91, 118, 139, 149, 165, 186, 213, 300], "ζ = 1/2": [-41, 100, 120, 144, 144, 170, 197, 198, 315]}, "(ζ, ζ, 0)": {"ζ = 0": [0, 0, 0, 138, 138, 144, 144, 203, 303], "ζ = 1/6*": [76, 96, 119, 129, 142, 164, 166, 252, 255], "ζ = 1/4*": [96, 108, 130, 148, 153, 175, 180, 227, 270], "ζ = 1/3*": [103, 126, 126, 160, 166, 166, 199, 240, 240], "ζ = 1/2": [-41, 100, 120, 144, 144, 170, 197, 198, 315]}, "(0, 0, ζ)": {"ζ = 0": [0, 0, 0, 138, 138, 144, 144, 203, 303], "ζ = 1/8*": [11, 11, 19, 138, 138, 144, 144, 202, 306], "ζ = 1/4*": [20, 20, 36, 139, 139, 144, 144, 200, 312], "ζ = 3/8*": [27, 27, 47, 140, 140, 143, 143, 197, 317], "ζ = 1/2": [29, 29, 51, 141, 141, 142, 142, 196, 320]}}, "density_of_states": {"bin_width_cm-1": 20, "percent_of_modes": [0, 1, 3, 5, 10, 7, 16, 13, 14, 7, 5, 4, 1, 5, 4, 2], "percent_imaginary": 0.7}, "mean_frequency_cm-1": null, "zero_point_energy_meV_per_atom": null, "vibrational_entropy_J_per_K_mol_atoms": null, "isochoric_heat_capacity_J_per_K_mol_atoms": null}, "structure": {"cell": {"a": 3.543, "c": 6.083}, "sites": [["Ti", "1a", 0, 0, 0], ["Se", "2d", "1/3", "2/3", 0.2501]], "relaxed_in": "r²SCAN+rVV10", "starting_structure": "a measured one from the Crystallography Open Database"}, "ground_state": {"method": "r²SCAN+rVV10", "program": "our DFT code", "energy_above_hull_meV_per_atom": 0, "magnetic_order": "none"}, "notes_on_the_results": {"notes": ["The imaginary modes weren't calculated again with more k-points, although too few can make one where the bands are steep.", "There are imaginary modes at 2 of the 4 wavevectors that were calculated. The lowest calculated mode is 46i cm⁻¹ at L. It has 76% of its kinetic energy on Ti and 24% on Se, and moves the atoms mostly perpendicular to c. Ti moves furthest. So the crystal, as calculated, would distort at 0 K, unless zero-point motion prevents it. Heat can make such a structure stable, which harmonic phonons can't show.", "The sums over the modes don't count as values, since they need every mode to be real. With every imaginary mode, which is 0.7% of all, taken as a real one of the same size, the sums over the zone give a mean frequency of 156 cm⁻¹, a zero-point energy of 29.0 meV per atom, and at 298 K an entropy of 35.2 and a heat capacity of 23.6 J/(K·mol of atoms).", "It's calculated as a metal, without LO–TO splitting, so if the real crystal has a gap, the top of each band of modes may be too low.", "The remaining notes are on the crystal's structure and ground state.", "Only estimates put some other structures of this formula higher, so one may still be lower. They rest on stored DFT results in our DFT code's r²SCAN, shifted by a fit to the scale of our DFT code's r²SCAN+rVV10. Only the shift depends on structures that a learned potential relaxed."]}, "run_times": {"this_property": ["Our DFT code, r²SCAN+rVV10 single point (3 atoms, 2,560 k-points): 18 s on 4 vCPUs (AMD EPYC).", "Our DFT code, r²SCAN+rVV10 single point, 15 runs: from 16 s (3 atoms, 2,560 k-points) to 43 s (6 atoms, 1,280 k-points) on 16 vCPUs (AMD EPYC), summing to 7.1 min.", "phonopy, phonon spectrum and thermal properties from given force constants (3 atoms): 1 s on 4 vCPUs (AMD EPYC).", "phonopy, phonon density of states from given force constants (3 atoms): 1 s on 4 vCPUs (AMD EPYC).", "phonopy, phonon dispersion from given force constants (3 atoms): 1 s on 4 vCPUs (AMD EPYC).", "Together these used 1.9 vCPU-hours."]}}